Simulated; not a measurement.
{"formula": "Ba6Bi4O", "space_group": "P4/mnc", "property": "relaxed structure and formation energy", "method": {"name": "r²SCAN+rVV10", "program": "dft", "known_error": "On compounds with a large volume per atom in our tests, it missed measured formation enthalpies by 0.06 eV per atom and volumes by 1.7% on average. Its competing phases and elements may have used any of our builds. Put on one zero, their energies agreed within 0.13 meV per atom in nine of ten, but about one magnetic run in fifty ended in another state."}, "notes": ["A learned potential took the relaxation's first steps, and DFT finished it. No distortion of lower symmetry was looked for, except any that an order of spins or orbitals brings, so the crystal may be unstable against one.", "The values with spin–orbit coupling rest on a further run, with no atom moved and the spins started along c. All the others leave it out.", "The hull is built from a list of measured and predicted phases of these elements, in the same method. Most of those were relaxed by a learned potential and then loosely by DFT, which in a few left the potential's cell as it was.", "Without spin–orbit coupling, which lowers free atoms of Tl, Pb, Bi and Po, the cohesive energy is too high.", "A label such as Ba1 counts that element's sites, in the structure's order.", "The formation energy is relative to bcc Ba, rhombohedral Bi and O₂ molecules.", "Our list of phases has no other structure of this formula, so none was compared.", "Its gap is called direct or indirect in the zone of the magnetic cell, which is twice as large as the crystal's primitive cell and folds its bands.", "Its band edges weren't searched for again with spin–orbit coupling, so its gap with that may be too wide. Its two gaps alone don't show whether spin–orbit coupling has inverted the bands.", "Without spin–orbit coupling, the gap in r²SCAN+rVV10 of a compound of Pb, Bi or Po can be far wider than the real one, as it is in PbTe and Bi₂Te₃.", "With spin–orbit coupling a gap in r²SCAN+rVV10 is usually too narrow, unless the bands are inverted, so it needn't be nearer the real one than the gap without.", "r²SCAN+rVV10 can choose the wrong magnetic order, or give one to a crystal that really has none."], "values": {"formation_energy_eV_per_atom": -1.402, "energy_above_hull_meV_per_atom": 102, "cohesive_energy_eV_per_atom": 3.8, "band_gap_eV": 0.17, "gap_is_direct": false, "least_direct_gap_eV": 0.22, "density_g_per_cm3": 6.5, "volume_Å3_per_atom": 38.93, "magnetic_order": "antiferromagnetic", "kind_of_order_is_decided_in_this_method": true, "net_moment_μB_per_formula_unit": 0.0, "formation_energy_with_spin_orbit_eV_per_atom": -1.401, "band_gap_with_spin_orbit_eV": 0.06, "dimensions_of_bonding": 3, "is_polar": false, "nearest_neighbours_Å": {"Ba–O": 2.41, "Bi–Bi": 3.53}, "neighbours": {"Ba1": "1 O at 2.41 Å and 4 Bi at 3.60 Å", "Ba2": "1 O at 3.15 Å and 6 Bi (2 at 3.58, 2 at 3.66 and 2 at 3.90 Å)", "Bi": "1 Bi at 3.53 Å and 8 Ba at 3.58 to 3.90 Å", "O": "6 Ba (2 at 2.41 and 4 at 3.15 Å, the nearest two 180° apart)"}, "shortest_distances_of_other_pairs_Å": {"Ba–Ba": 3.97}, "lowest_mixture_of_other_formulas": [{"formula": "Ba4Bi2O", "space_group": "I4mm", "share_of_atoms": 0.495, "formation_energy_eV_per_atom": -1.729, "structure_is_from": "the Materials Project"}, {"formula": "Ba11Bi10", "space_group": "Immm", "share_of_atoms": 0.424, "formation_energy_eV_per_atom": -1.142, "structure_is_by_analogy": true}, {"formula": "Ba2BiO", "space_group": "I4/m", "share_of_atoms": 0.081, "formation_energy_eV_per_atom": -2.017, "structure_is_from": "our own calculations"}], "energy_above_that_mixture_meV_per_atom": 102}, "structure": {"cell": {"a": 9.24, "c": 10.032}, "sites": [["Ba", "4e", 0, 0, 0.2407], ["Ba", "8h", 0.1363, 0.3126, 0], ["Bi", "8g", 0.1352, 0.6352, 0.25], ["O", "2a", 0, 0, 0]], "relaxed_in": "r²SCAN+rVV10", "before_relaxation": {"source": "a calculated one from the Alexandria database", "space_group": "P4/mnc", "cell": {"a": 9.336, "c": 10.229}, "sites": [["Ba", "4e", 0, 0, 0.2427], ["Ba", "8h", 0.136, 0.3092, 0], ["Bi", "8g", 0.1337, 0.6337, 0.25], ["O", "2a", 0, 0, 0]]}}, "run_times": {"relaxation_and_ground_state": ["The learned potential PET-MAD, first guess at the structure, which DFT may not use (22 atoms): 13 s on 4 vCPUs (AMD EPYC).", "r²SCAN+rVV10 single point, 21 runs: from 23 s (22 atoms, 36 k-points, light settings) to 6.9 min (22 atoms, 36 k-points, spin-polarised, light settings) on 4 vCPUs, summing to 43 min.", "r²SCAN+rVV10 single point, 15 runs (spin-polarised, light settings): from 11 s to 55 s (both of those: 22 atoms, 36 k-points) on 16 vCPUs, summing to 7.1 min.", "r²SCAN+rVV10 single point (44 atoms, 3×3×3 k-mesh, spin-polarised, light settings): 3 s on one H100 GPU.", "r²SCAN+rVV10 relaxation, 2 runs (spin-polarised): 6 s (22 atoms, 54 k-points, 6 steps) and 8 s (44 atoms, 64 k-points, 4 steps) on one H100 GPU.", "r²SCAN+rVV10 relaxation, 4 runs (spin-polarised): from 27 s (22 atoms, 108 k-points, 2 steps) to 4.7 min (44 atoms, 4×4×4 k-mesh, 4 steps) on 16 vCPUs, summing to 7.9 min.", "r²SCAN+rVV10 single point with band energies, 3 runs (44 atoms, spin-polarised): from 31 s (2×2×2 k-mesh, bands at 11 k-points) to 3.6 min (4×4×4 k-mesh, bands at 10 k-points) on 16 vCPUs, summing to 7.5 min.", "r²SCAN+rVV10 single point with band energies (44 atoms, 4×4×4 k-mesh, bands at 26 k-points, spin-polarised): 7 s on one H100 GPU.", "r²SCAN+rVV10+SOC single point with band energies (44 atoms, 2×2×2 k-mesh, bands at 11 k-points): 7.0 min on 16 vCPUs (Intel Xeon).", "Together these used 11 vCPU-hours and 24 s of an H100."]}}